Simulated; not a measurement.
{"formula": "MnCuSb", "space_group": "F-43m", "property": "Bader charges", "method": {"name": "r²SCAN, with Bader's analysis of the density", "program": "our DFT code", "known_error": "In our tests on over 100 crystals, our DFT code's and VASP's mean charges of an element differed by 0.01 e in the median, and by about 0.3 e at most, in perchlorates, where our DFT code's match a calculation with all the electrons."}, "notes": ["A Bader charge is not an oxidation state: in a salt it's usually smaller, and in an alloy it also counts how the atoms share the space.", "Our own script averages the atoms' charges, and gives any maximum of the density on a bond between two like atoms of a non-metal or metalloid to those atoms.", "Electrons between the atoms, as in an electride, count as an atom's unless the density has a maximum there.", "The values leave out spin–orbit coupling.", "The remaining notes are on the crystal's structure and ground state.", "r²SCAN can give a metal moments that are too large, or that the real one lacks, and can choose the wrong order.", "r²SCAN's large moments on Mn made several metals' volumes over 5% too large in our tests."], "structure": {"cell": {"a": 6.086}, "sites": [["Mn", "4a", 0, 0, 0], ["Cu", "4c", 0.25, 0.25, 0.25], ["Sb", "4b", 0.5, 0.5, 0.5]], "relaxed_in": "r²SCAN", "starting_structure": "a calculated one from the Materials Project"}, "values": {"mean_charges_e": {"Mn": 0.85, "Cu": -0.38, "Sb": -0.47}, "mean_basin_volumes_Å3": {"Mn": 13.8, "Cu": 14.9, "Sb": 27.6}}, "ground_state": {"method": "r²SCAN", "program": "our DFT code", "energy_above_hull_meV_per_atom": 28, "magnetic_order": "antiferromagnetic"}, "run_times": {"this_property": ["Our DFT code, r²SCAN single point with Bader charges (6 atoms, 768 k-points, spin-polarised): 42 s on 4 vCPUs (AMD EPYC)."]}}